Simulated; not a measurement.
{"material": "amorphous SiO₂/largely crystalline HfO₂ with an oxide layer of 50% Ca and 50% Mg, at 10.9×10¹⁴ cations/cm²", "family": "thinner and thicker dipole layers between amorphous silica and largely crystalline hafnia", "design": {"dopant": "Ca", "codopant": "Mg", "share": 50, "cations": 12}, "added_cations_1e14_per_cm2": {"Ca": 5.44, "Mg": 5.44}, "method": "Learned potentials made this structure. NEP89 quenched the two films, and PET-MAD relaxed them, and then, with every mass set to 25 u, melted the middle of the stack at 5000 K, held it at 3200 K for 4.5 ps, cooled it to 1400 K in 9 ps and then to 100 K, and relaxed it. r²SCAN at 500 eV (PAW, Γ point, dipole correction) then relaxed it for up to 12 steps, towards 0.12 eV/Å. Atoms tagged 0 stayed where the potentials put them, and those tagged 2 moved as one body. The undoped stacks' and crystalline oxides' values were calculated beforehand in the DFT code, with the same PAW files. A threshold shift is the vacuum step of a blank, which is the same stack with a layer of HfO₂, less this stack's. The blank's layer has as many cations as this one. What HSE06 adds to the blank is taken from a blank with eight. No cell was tested for whether bonds still join the silica to the hafnia.", "check_against_measurements": "At this dose the method failed its check. With La, Al and Y, mean shifts from the blank were 0.37 V off, where predicting no shift gives 0.29, though the three came out in the measured order. From the stack with no layer, which wasn't the check's zero, they were 0.20 V off. The measured values were interpolated or scaled from other doses, and the other elements and quantities are unchecked at this one. No measured shift was compared for Ca. Measured with Mg alone, in other stacks: −0.2 V (Ritzenthaler et al., ICICDT 2015) and −0.5 V (Sato et al., VLSI Symposium 2008), both at unknown doses.", "limits": "There is no silicon channel, gate metal or fixed charge, and the layer was put at the interface by hand. The potentials have no explicit long-range electrostatics. PET-MAD's energies favour large dipoles more than r²SCAN's do, so it probably exaggerates differences between layers. The slab's free faces can set its gap. The melt's height is fixed by an assumed volume for each oxide, which the added thickness mostly repeats.", "note": "This is one small glass. Its step scatters from glass to glass by 0.6 to 1.2 V, depending on the layer, so only the mean of many is a prediction. A state's shares are as the DFT code divides it among the atoms, and another division would give other shares.", "zero_of_the_shifts": "The blank only adds HfO₂ to HfO₂, which should shift nothing, yet its vacuum step lies 0.41 ± 0.05 V from that of the stack with no layer, for an unknown cause. So the zero of these shifts is unsure by about that much, and those from the blank were mostly more negative than the measured ones.", "threshold_shift_of_all_cells_V": {"mean": -1.0, "standard_error": 0.08, "cells": 127, "mean_from_the_stack_with_no_layer": -0.579}, "r2SCAN": {"vacuum_step_hafnia_less_silica_eV": -0.328, "slab_gap_eV": 3.629, "highest_filled_state_shares": {"Si": 0.0, "O": 0.94, "Hf": 0.05, "Ca": 0.0, "Mg": 0.0}, "lowest_empty_state_shares": {"Si": 0.0, "O": 0.43, "Hf": 0.57, "Ca": 0.0, "Mg": 0.0}, "threshold_shift_V": -0.314, "largest_force_left_eV_per_angstrom": 0.059, "dopants": {"Ca": {"effective_coordination_number": 5.28, "oxygen_bond_angstrom": 2.374, "share_of_its_oxygens_on_Si": 0.68, "share_of_its_oxygens_on_Hf": 0.44}, "Mg": {"effective_coordination_number": 3.99, "oxygen_bond_angstrom": 2.002, "share_of_its_oxygens_on_Si": 0.89, "share_of_its_oxygens_on_Hf": 0.17}}, "Si_O_Si_bridges": 37, "oxygens_on_one_Si": 22, "O_O_bonds": 0}, "structure_from_the_learned_potentials": {"cell_angstrom": [10.5, 10.5, 30.0], "elements": "Si Si O O Si O Si O Si Si O O O O O O Si O O Si O O Si O O O O O Si O O O O Si O O Si Si O O Si O Si Si O O Si Si O O O O O O Si O O O O O O O Si O O Si O Si Si O O Si O O O O O O Hf O Hf O O O Hf O O O O O O O Hf O O Hf O O O Hf O Hf Hf Hf Hf O Hf O Hf Hf O Hf O O O O O Hf O O Hf Hf O O Hf Hf O O O O O O O O O Hf Hf O O O Hf O Hf Hf Ca O O O Ca O O O Ca Mg O O Ca Mg Mg O Ca Mg O O Mg Ca O Mg", "tags": "010100001110000111011110010011111110011000011100010101100011100111101110222111122111211111221222111121221221211221212112212121111211122211211112111111111111111111111111", "positions_angstrom": [[4.026, 0.804, 6.388], [7.835, 3.937, 12.12], [7.85, 9.579, 5.542], [7.078, 7.358, 10.069], [6.425, 9.243, 6.3], [7.815, 1.216, 8.756], [9.622, 6.257, 6.218], [5.628, 2.714, 9.036], [6.006, 7.997, 13.425], [0.733, 2.698, 10.524], [7.891, 1.185, 15.05], [0.784, 2.546, 5.698], [5.471, 4.987, 5.749], [0.204, 5.222, 5.517], [9.85, 6.064, 7.836], [4.524, 7.198, 9.084], [6.82, 1.95, 9.891], [1.927, 9.74, 9.592], [6.724, 6.075, 7.81], [5.954, 6.544, 9.195], [0.232, 8.835, 15.903], [3.563, 3.979, 10.484], [8.614, 2.029, 16.252], [9.876, 7.841, 5.871], [8.093, 5.905, 5.708], [3.718, 0.258, 11.291], [2.8, 4.302, 5.637], [1.184, 4.244, 7.71], [8.011, 7.051, 11.353], [6.226, 0.827, 10.94], [1.192, 6.592, 9.32], [1.875, 1.935, 9.591], [9.237, 3.717, 12.883], [4.741, 4.031, 9.353], [5.762, 5.111, 9.968], [3.598, 0.368, 7.922], [8.024, 10.09, 8.666], [2.849, 4.192, 11.972], [7.476, 7.718, 12.734], [4.524, 2.376, 6.232], [1.084, 0.961, 6.001], [5.212, 10.276, 5.916], [9.383, 9.387, 6.112], [0.831, 7.518, 15.186], [8.041, 5.462, 11.599], [10.148, 1.672, 11.045], [1.238, 4.073, 6.098], [2.177, 0.593, 8.711], [4.113, 4.438, 7.889], [1.629, 0.455, 14.442], [6.049, 7.687, 5.902], [4.939, 6.783, 13.362], [2.629, 0.649, 5.52], [8.702, 9.534, 10.019], [5.158, 0.286, 12.092], [6.734, 9.429, 7.902], [9.28, 9.691, 7.717], [1.032, 0.646, 7.588], [7.642, 3.002, 10.783], [0.146, 4.167, 9.928], [2.276, 5.729, 11.947], [10.432, 10.447, 5.419], [4.257, 4.004, 6.332], [5.479, 9.263, 12.553], [6.608, 3.776, 13.127], [0.897, 9.817, 13.583], [1.346, 8.229, 13.711], [0.467, 5.274, 8.73], [2.57, 9.653, 11.113], [9.588, 7.382, 11.172], [3.0, 8.187, 11.47], [6.55, 6.152, 6.215], [5.538, 9.848, 23.769], [8.004, 8.429, 22.426], [2.988, 9.972, 23.882], [2.27, 8.205, 18.362], [9.397, 4.123, 18.871], [0.215, 1.279, 21.845], [2.556, 1.279, 19.281], [0.011, 10.0, 23.925], [9.84, 1.425, 23.572], [7.236, 5.628, 18.023], [0.258, 8.27, 21.823], [5.932, 3.889, 19.393], [9.606, 4.763, 23.439], [1.544, 6.509, 20.246], [8.696, 0.996, 17.552], [6.399, 8.359, 14.97], [5.899, 1.922, 17.772], [0.231, 4.811, 21.758], [3.099, 6.63, 23.81], [8.028, 4.577, 22.255], [5.855, 1.555, 19.662], [0.603, 3.088, 23.719], [8.472, 6.455, 23.9], [6.759, 10.034, 22.199], [0.476, 1.412, 18.978], [4.0, 4.681, 17.864], [5.386, 5.058, 21.71], [0.588, 4.892, 19.476], [5.567, 1.373, 21.963], [4.465, 8.479, 19.392], [4.243, 8.312, 23.32], [1.932, 3.084, 22.193], [8.237, 7.957, 19.023], [2.755, 8.339, 21.906], [1.644, 10.035, 22.276], [9.914, 6.842, 18.997], [4.294, 1.125, 23.573], [9.133, 1.022, 19.494], [6.29, 8.254, 18.756], [9.665, 8.104, 23.477], [0.412, 6.515, 23.781], [5.36, 8.451, 21.521], [2.833, 4.877, 21.965], [7.841, 2.468, 20.194], [5.82, 1.816, 24.581], [4.104, 4.549, 19.966], [9.563, 9.45, 19.388], [8.69, 3.035, 24.281], [6.969, 6.404, 22.382], [7.736, 4.593, 19.795], [8.078, 0.945, 22.851], [1.911, 3.465, 20.057], [4.362, 5.012, 23.474], [6.275, 7.242, 16.746], [5.849, 5.587, 15.806], [4.33, 10.5, 19.466], [5.156, 3.135, 15.443], [3.519, 3.089, 23.644], [1.732, 10.038, 20.246], [7.686, 6.541, 20.508], [8.202, 7.933, 17.015], [5.591, 6.841, 23.757], [2.773, 1.221, 22.052], [1.726, 6.539, 22.212], [5.887, 3.88, 17.124], [7.219, 10.472, 20.225], [6.051, 4.368, 24.261], [4.056, 2.478, 20.048], [2.929, 6.432, 17.469], [3.971, 6.526, 19.628], [0.796, 8.302, 19.637], [6.88, 2.882, 23.341], [10.398, 2.064, 13.601], [1.508, 3.209, 11.908], [2.699, 1.25, 17.358], [4.446, 7.791, 17.267], [8.475, 9.381, 15.229], [5.061, 1.145, 13.424], [1.22, 5.326, 17.679], [10.157, 2.298, 15.815], [0.706, 0.496, 16.77], [5.196, 4.787, 14.109], [10.269, 6.364, 14.815], [9.799, 10.133, 13.433], [9.332, 5.312, 16.759], [2.979, 6.764, 10.154], [10.151, 8.03, 9.43], [3.599, 3.922, 13.328], [3.506, 1.728, 15.169], [3.025, 7.145, 13.165], [7.87, 3.453, 16.488], [1.236, 10.065, 11.964], [9.691, 10.367, 11.441], [10.412, 5.635, 12.525], [2.293, 6.877, 15.572], [6.423, 2.207, 14.29]]}, "structure_after_r2SCAN": {"cell_angstrom": [10.5, 10.5, 30.0], "elements": "Si Si O O Si O Si O Si Si O O O O O O Si O O Si O O Si O O O O O Si O O O O Si O O Si Si O O Si O Si Si O O Si Si O O O O O O Si O O O O O O O Si O O Si O Si Si O O Si O O O O O O Hf O Hf O O O Hf O O O O O O O Hf O O Hf O O O Hf O Hf Hf Hf Hf O Hf O Hf Hf O Hf O O O O O Hf O O Hf Hf O O Hf Hf O O O O O O O O O Hf Hf O O O Hf O Hf Hf Ca O O O Ca O O O Ca Mg O O Ca Mg Mg O Ca Mg O O Mg Ca O Mg", "tags": "010100001110000111011110010011111110011000011100010101100011100111101110222111122111211111221222111121221221211221212112212121111211122211211112111111111111111111111111", "positions_angstrom": [[4.026, 0.804, 6.388], [7.916, 4.002, 11.982], [7.85, 9.579, 5.542], [7.082, 7.407, 10.005], [6.425, 9.243, 6.3], [7.815, 1.216, 8.756], [9.622, 6.257, 6.218], [5.628, 2.714, 9.036], [6.104, 8.012, 13.315], [0.748, 2.704, 10.51], [8.099, 1.358, 14.777], [0.784, 2.546, 5.698], [5.471, 4.987, 5.749], [0.204, 5.222, 5.517], [9.85, 6.064, 7.836], [4.529, 7.231, 9.045], [6.846, 1.973, 9.858], [1.919, 9.704, 9.539], [6.724, 6.075, 7.81], [5.952, 6.568, 9.177], [0.376, 8.876, 15.792], [3.575, 3.944, 10.465], [8.791, 2.132, 16.046], [9.876, 7.841, 5.871], [8.093, 5.905, 5.708], [3.77, 0.237, 11.182], [2.8, 4.302, 5.637], [1.184, 4.244, 7.71], [8.088, 7.089, 11.225], [6.283, 0.843, 10.897], [1.237, 6.58, 9.286], [1.888, 1.931, 9.585], [9.294, 3.8, 12.785], [4.751, 4.034, 9.345], [5.736, 5.144, 9.965], [3.598, 0.368, 7.922], [8.024, 10.09, 8.666], [2.876, 4.183, 11.947], [7.558, 7.685, 12.632], [4.524, 2.376, 6.232], [1.084, 0.961, 6.001], [5.212, 10.276, 5.916], [9.383, 9.387, 6.112], [0.953, 7.565, 15.051], [8.152, 5.49, 11.385], [10.154, 1.682, 11.014], [1.238, 4.073, 6.098], [2.177, 0.593, 8.711], [4.113, 4.438, 7.889], [1.705, 0.503, 14.316], [6.049, 7.687, 5.902], [5.024, 6.809, 13.261], [2.629, 0.649, 5.52], [8.705, 9.548, 10.014], [5.2, 0.277, 11.999], [6.734, 9.429, 7.902], [9.28, 9.691, 7.717], [1.032, 0.646, 7.588], [7.718, 3.033, 10.677], [0.166, 4.173, 9.928], [2.339, 5.725, 11.914], [10.432, 10.447, 5.419], [4.257, 4.004, 6.332], [5.563, 9.266, 12.435], [6.657, 3.843, 12.946], [0.953, 9.854, 13.495], [1.39, 8.268, 13.568], [0.467, 5.274, 8.73], [2.602, 9.642, 11.055], [9.665, 7.438, 11.069], [3.04, 8.186, 11.429], [6.55, 6.152, 6.215], [5.722, 9.912, 23.528], [8.188, 8.493, 22.186], [3.173, 10.036, 23.641], [2.429, 8.254, 18.124], [9.571, 4.185, 18.674], [0.406, 1.348, 21.613], [2.702, 1.357, 19.074], [0.196, 10.064, 23.684], [10.024, 1.49, 23.331], [7.39, 5.669, 17.834], [0.44, 8.329, 21.584], [6.108, 3.926, 19.186], [9.791, 4.827, 23.198], [1.711, 6.575, 20.009], [8.857, 0.997, 17.264], [6.521, 8.435, 14.833], [6.111, 1.961, 17.558], [0.415, 4.881, 21.519], [3.284, 6.694, 23.569], [8.212, 4.641, 22.014], [6.006, 1.608, 19.439], [0.788, 3.152, 23.478], [8.657, 6.519, 23.659], [6.944, 10.098, 21.958], [0.62, 1.458, 18.755], [4.172, 4.728, 17.666], [5.58, 5.117, 21.473], [0.765, 4.956, 19.25], [5.752, 1.437, 21.722], [4.62, 8.547, 19.185], [4.427, 8.376, 23.08], [2.117, 3.148, 21.952], [8.398, 8.025, 18.835], [2.94, 8.403, 21.665], [1.829, 10.099, 22.035], [10.07, 6.9, 18.769], [4.479, 1.19, 23.332], [9.281, 1.061, 19.236], [6.439, 8.263, 18.568], [9.849, 8.168, 23.236], [0.597, 6.579, 23.54], [5.531, 8.524, 21.28], [3.018, 4.941, 21.725], [8.015, 2.508, 19.966], [6.005, 1.88, 24.34], [4.298, 4.612, 19.755], [9.734, 9.517, 19.154], [8.875, 3.099, 24.04], [7.153, 6.468, 22.142], [7.91, 4.633, 19.596], [8.263, 1.009, 22.61], [2.051, 3.501, 19.828], [4.547, 5.077, 23.234], [6.433, 7.278, 16.581], [5.993, 5.637, 15.628], [4.486, 10.564, 19.224], [5.299, 3.182, 15.278], [3.703, 3.154, 23.403], [1.908, 10.089, 20.009], [7.876, 6.59, 20.283], [8.35, 7.986, 16.837], [5.776, 6.906, 23.516], [2.957, 1.285, 21.811], [1.911, 6.603, 21.971], [6.054, 3.928, 16.939], [7.391, 10.507, 19.976], [6.235, 4.432, 24.02], [4.213, 2.552, 19.823], [3.117, 6.486, 17.261], [4.116, 6.585, 19.389], [0.958, 8.36, 19.393], [7.064, 2.946, 23.1], [10.399, 2.087, 13.482], [1.537, 3.203, 11.886], [2.855, 1.361, 17.161], [4.603, 7.863, 17.042], [8.555, 9.547, 15.209], [5.11, 1.157, 13.316], [1.4, 5.398, 17.455], [10.34, 2.424, 15.672], [0.875, 0.565, 16.589], [5.285, 4.826, 13.972], [10.41, 6.392, 14.705], [9.855, 10.149, 13.374], [9.489, 5.38, 16.596], [3.01, 6.756, 10.132], [10.311, 8.12, 9.383], [3.639, 3.906, 13.298], [3.558, 1.896, 14.958], [3.099, 7.158, 13.152], [8.037, 3.531, 16.331], [1.278, 10.112, 11.878], [9.695, 10.375, 11.412], [10.473, 5.702, 12.448], [2.457, 6.942, 15.341], [6.509, 2.251, 14.093]]}, "run_times": ["melt and quench of 2 cells with the learned potential PET-MAD, 64 runs (168 atoms): 3,122 to 6,261 s each on 4 vCPUs (AMD EPYC, Intel Xeon).", "r²SCAN relaxation, 127 runs (168 atoms): 114 to 1,164 s each on 16 vCPUs (AMD EPYC, Intel Xeon).", "HSE06 single point, 4 runs (168 atoms): 612 to 856 s each on 16 vCPUs (AMD EPYC, Intel Xeon)."]}